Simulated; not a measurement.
{"formula": "SrLaAuSe3", "space_group": "Cmcm", "property": "electric field gradients and quadrupole couplings", "method": {"name": "r²SCAN+rVV10", "program": "dft", "known_error": "These runs use's own PAW data, which differ from the ground state's."}, "notes": ["The gradients are for atoms at rest. Vzz is the tensor's principal value of largest size. A coupling is the size of eQVzz/h, for the isotope's tabulated quadrupole moment Q (Stone, IAEA, INDC(NDS)-0833, 2021). A site's number counts its element's sites in the structure's order.", "Spin–orbit coupling is left out, which can move the gradients at and beside Au. In our tests it moved some heavy elements' by next to nothing, and Bi's in Bi₂Se₃ by over half.", "The remaining notes are on the crystal's structure and ground state.", "The gap in r²SCAN+rVV10 is typically 20 to 30% too narrow, by our tests."], "caution": "Some of these results are doubtful; see the notes after them.", "structure": {"cell": {"a": 4.232, "b": 13.794, "c": 11.022}, "sites": [["Sr", "4c", 0, 0.2445, 0.25], ["La", "4a", 0, 0, 0], ["Au", "4c", 0, 0.5301, 0.25], ["Se", "4c", 0, 0.9097, 0.25], ["Se", "8f", 0, 0.3521, 0.5657]], "relaxed_in": "r²SCAN+rVV10", "starting_structure": "a calculated one from the Alexandria database"}, "values": {"sites": {"Sr": {"Vzz_1e21_V_per_m2": -2.78, "asymmetry": 0.27, "isotope": "87Sr", "quadrupole_coupling_size_MHz": 20.5, "highest_NQR_line_MHz": 3.4}, "La": {"Vzz_1e21_V_per_m2": 2.45, "asymmetry": 0.26, "isotope": "139La", "quadrupole_coupling_size_MHz": 12.2, "highest_NQR_line_MHz": 2.6}, "Au": {"Vzz_1e21_V_per_m2": 9.75, "asymmetry": 0.97, "Vzz_axis": "along a", "isotope": "197Au", "quadrupole_coupling_size_MHz": 129, "highest_NQR_line_MHz": 73.9}, "Se1": {"Vzz_1e21_V_per_m2": -16.2, "asymmetry": 0.62}, "Se2": {"Vzz_1e21_V_per_m2": 21.2, "asymmetry": 0.0}}}, "ground_state": {"method": "r²SCAN+rVV10", "program": "dft", "energy_above_hull_meV_per_atom": 69, "magnetic_order": "none"}, "notes_on_the_results": {"notes": ["By Löwdin's projections in the DFT code, Au's d orbitals hold 9.71 electrons, and dxy + dx²−y² − (dxz + dyz)/2 − dz² is −0.02, with z along the axis of Vzz. These counts move charge from anions to cations, so they compare only between sites with like neighbours, and to about 0.03 electron. A positive imbalance makes Vzz more positive, but uneven p orbitals, which aren't counted, often outweigh it.", "The gradient at Au is less sure than the known error says. Those of linear gold(I) were 11 to 38% too small, and those of square-planar gold(III) up to 1.9 mm/s off, most of all where the measured one is near zero.", "Where the asymmetry is near 1, Vzz's sign and axis say little."]}, "run_times": {"this_property": ["r²SCAN+rVV10 single point with electric field gradients (12 atoms, 144 k-points): 47 s on 4 vCPUs (Intel Xeon).", "r²SCAN+rVV10 single point (12 atoms, 144 k-points): 28 s on 4 vCPUs (AMD EPYC).", "Together these used 5.0 vCPU-minutes."]}}